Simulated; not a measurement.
{"material": "amorphous Ge₅₀As₁₇Se₂₄S₉", "nominal_atomic_percent": {"As": 17.0, "Ge": 50.0, "S": 9.0, "Se": 24.0}, "how_its_cells_were_made": "A learned potential (a NEP) cooled 6 melts of about 100 atoms (starting temperature 1200 K) at 0.7 K/ps, under 0.3 GPa, and another, PET-MAD, annealed them. VASP, in r²SCAN+rVV10 without spin, then relaxed each glass's atoms and volume at 0 K. The melts were cooled under a load, which was chosen to bring six trial glasses near their measured densities. So fast a quench leaves more disorder than a real glass has, and the composition may really crystallise or unmix.", "cell": "Number 5 of 6. One cell's values scatter about the glass's.", "atoms_in_the_cell": {"As": 16, "Ge": 48, "S": 9, "Se": 23}, "structure": {"method": "A learned potential's quench, last relaxed in r²SCAN+rVV10 by our DFT code.", "cubic_cell_side_angstrom": 13.551, "positions_angstrom": {"As": [[5.91, 4.88, 5.23], [10.56, 11.18, 5.74], [5.57, 7.42, 9.95], [9.69, 11.55, 10.56], [13.46, 4.67, 0.49], [5.79, 11.74, 11.5], [0.03, 7.1, 0.13], [6.28, 0.69, 4.43], [8.91, 9.42, 11.42], [10.83, 8.77, 5.35], [0.92, 7.84, 6.28], [7.65, 7.14, 2.72], [9.67, 5.21, 6.07], [8.65, 3.47, 2.51], [6.78, 2.53, 8.19], [11.87, 7.65, 11.99]], "Ge": [[9.23, 8.87, 3.46], [8.4, 10.0, 0.28], [6.44, 9.33, 11.4], [2.51, 10.4, 9.26], [0.48, 8.46, 3.93], [0.7, 4.79, 8.86], [8.14, 5.2, 4.16], [1.16, 1.82, 3.56], [1.86, 6.83, 9.68], [2.98, 3.51, 3.45], [6.33, 6.11, 0.4], [5.64, 12.59, 0.65], [5.62, 7.33, 4.33], [7.53, 4.65, 7.23], [13.03, 11.57, 5.89], [0.02, 8.38, 10.41], [2.33, 0.33, 12.3], [7.61, 12.9, 10.22], [1.6, 3.69, 6.69], [7.6, 1.0, 6.5], [10.4, 4.54, 0.94], [0.64, 13.4, 0.65], [4.18, 9.34, 3.24], [13.19, 0.27, 6.89], [3.56, 12.32, 10.58], [12.43, 7.39, 2.28], [3.45, 8.01, 6.02], [1.78, 12.13, 2.41], [0.64, 10.03, 7.45], [11.73, 11.35, 2.14], [9.43, 12.38, 2.36], [6.41, 3.32, 1.29], [12.35, 3.41, 12.18], [5.01, 5.66, 11.63], [0.09, 10.86, 3.65], [9.81, 11.8, 8.05], [7.6, 6.25, 9.18], [3.62, 8.2, 8.55], [5.44, 2.95, 3.68], [2.12, 4.51, 13.19], [11.49, 5.41, 10.89], [9.04, 7.55, 6.45], [8.33, 1.79, 9.93], [8.22, 1.02, 2.87], [2.56, 2.76, 11.54], [3.18, 0.0, 7.43], [8.97, 5.27, 11.05], [10.9, 0.48, 7.76]], "S": [[7.55, 12.52, 7.76], [12.1, 5.44, 8.69], [4.34, 0.5, 9.4], [11.11, 5.7, 2.87], [0.53, 3.13, 10.42], [1.37, 9.99, 11.21], [1.09, 0.35, 8.51], [7.21, 1.12, 0.84], [9.02, 12.21, 0.13]], "Se": [[3.62, 10.39, 5.34], [8.1, 3.18, 11.84], [8.8, 6.31, 13.26], [4.41, 3.67, 10.34], [10.7, 1.93, 9.6], [3.5, 10.92, 1.4], [9.28, 7.88, 8.76], [12.89, 1.32, 2.13], [6.8, 8.35, 6.24], [9.85, 1.36, 5.79], [2.57, 0.01, 4.14], [12.26, 9.46, 8.76], [2.78, 6.65, 12.04], [7.89, 10.87, 3.46], [5.75, 8.56, 0.03], [2.34, 7.8, 2.66], [10.76, 9.15, 1.55], [13.33, 2.38, 5.56], [12.51, 11.85, 13.5], [3.52, 2.38, 6.59], [4.12, 0.94, 0.25], [3.52, 4.88, 1.51], [2.05, 5.21, 4.91]]}}, "density": {"method": "The volume that VASP's r²SCAN+rVV10 gave after the learned potential's quench.", "known_error": "It was about 4% under the measured density in 32 chalcogenide glasses and films.", "g_per_cm3": 4.53}, "thermal_conductivity": {"method": "Calculated by the harmonic theory of Allen and Feldman, in r²SCAN+rVV10 without spin, by our plane-wave PAW DFT code. That relaxed the cell's atoms again at its volume, to 0.003 eV/Å, and found its force constants by perturbation theory, at 300 eV and Γ. They were interpolated to 4×4×4 wavevectors. The long-ranged forces of the Born charges are left out in this cell, where the filled and empty levels at that k-point, which may be a defect's, lie within 0.5 eV, and the levels there are smeared by 0.05 eV. A mode's diffusivity sums its couplings to the others by the heat flux, and we gave that sum's delta function a Gaussian's standard deviation of 0.52 meV, which is four spacings of the lower half of the modes. The modes have Bose–Einstein statistics, and the structure is frozen at every temperature. Anharmonicity, the long free paths of sound waves, any electrons' heat and a film's interfaces are left out.", "known_error": "It usually reads low, and it failed its check on changes. For about 35 chalcogenide glasses and films at room temperature, it gave a median of about 0.75 of the measured value, and 0.6 to 1.15 for eight in ten. Most bulk selenides read about 0.7, as did Ge₂Sb₂Te₅, the best-measured film, while one laboratory's films and two Te-rich glasses mostly read high. It followed the changes among bulk Ge–Ga–Se glasses, but among like tellurides it did worse than assuming none. Other temperatures are unchecked, and many such glasses soften or crystallise below 600 K.", "at_300_k_w_per_m_k": 0.217, "along_x_y_and_z_at_300_k_w_per_m_k": [0.21, 0.228, 0.212], "by_temperature_w_per_m_k": {"100 K": 0.185, "150 K": 0.203, "200 K": 0.21, "250 K": 0.214, "300 K": 0.217, "400 K": 0.219, "500 K": 0.22, "600 K": 0.221}}, "run_times": ["r²SCAN+rVV10 relaxation, perturbation theory and Allen–Feldman sums in our DFT code (96 atoms): 732 s on 16 vCPUs (AMD EPYC)."]}